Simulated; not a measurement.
{"formula": "ThCu2Ge2", "space_group": "I4/mmm", "property": "orbital make-up of the electronic states", "method": {"name": "r²SCAN, with Löwdin's projections of the states", "program": "our DFT code", "known_error": "In our tests on 61 crystals, our DFT code and VASP agreed within 0.05 eV on a centre and 1 point on a share nine times in ten, but another choice of orbitals often changes a share by 10 to 60% of itself, and typically moves a centre by 0.1 eV, or by 0.3 for an early metal's d and 0.7 for a metal's p."}, "notes": ["Our DFT code projects the states on free atoms' orbitals, made orthogonal by Löwdin's method, and our own script averages over energy, so counts and shares are approximate.", "A shell's centre is the mean energy of the middle 80% of its filled states, over all its element's atoms, and its marks are the means around their 10% and 90% points. Its count includes its share of the bonds, so a formally empty shell has one too.", "Energies are from the Fermi level, and states are counted down to −12 eV, or −17 for Th 6d, Ge 4s and Ge 4p. A shell may have gaps between its marks, so its centre is a mean and needn't be a level. Weight in a distant band can pull a mark far out, and the centre too.", "Densities of states are of both spins, and are converged to about 5%, except beside narrow peaks and in dips. Those at the Fermi level are averaged over about 0.1 eV, so beside a steep edge they take in its tail.", "The rest of the states lies in shells that aren't named, such as most elements' outer s, or in no orbital, as between the atoms. Most metals' empty p shells aren't projected on, so their neighbours' counts and shares take in part of that weight.", "The d shell of Th is wide enough to take in part of the neighbours' states, so its weight in the filled states and at the Fermi level can be too high.", "The f shell of Th is empty in the free atom, so its count is mixed in from other states, and its weight in the filled states and at the Fermi level depends much on the projection.", "These states are calculated without spin–orbit coupling, which would split Th 5f and Th 6d."], "caution": "The crystal's structure or ground state is in some doubt; see the notes after the results.", "structure": {"cell": {"a": 4.183, "c": 10.024}, "sites": [["Th", "2a", 0, 0, 0], ["Cu", "4d", 0, 0.5, 0.25], ["Ge", "4e", 0, 0, 0.3755]], "relaxed_in": "r²SCAN", "starting_structure": "a calculated one from the Materials Project"}, "values": {"filled_shells": {"Th 6d": {"electrons_per_atom": 2.9, "centre_eV": -3.36, "lower_mark_eV": -8.8, "upper_mark_eV": -0.9}, "Th 5f": {"electrons_per_atom": 0.6, "centre_eV": -2.06, "lower_mark_eV": -5.8, "upper_mark_eV": -0.2}, "Cu 3d": {"electrons_per_atom": 9.7, "centre_eV": -3.96, "lower_mark_eV": -4.9, "upper_mark_eV": -2.7}, "Ge 4s": {"electrons_per_atom": 1.3, "centre_eV": -9.61, "lower_mark_eV": -11.3, "upper_mark_eV": -4.1}, "Ge 4p": {"electrons_per_atom": 3.1, "centre_eV": -3.83, "lower_mark_eV": -6.8, "upper_mark_eV": -1.3}}, "states_at_the_fermi_level_per_eV_per_atom": 0.31, "mean_states_per_eV_per_atom_in_ranges_from_the_fermi_level": {"−1.5 to 0 eV": 0.28, "−0.3 to 0 eV": 0.27, "0 to 0.3 eV": 0.37, "0 to 1.5 eV": 0.61}, "shares_at_the_fermi_level_percent": {"Th 6d": 30, "Ge 4p": 25, "Th 5f": 23, "Cu 3d": 11, "Ge 4s": 3, "the rest": 9}, "states_at_the_fermi_level_per_eV_per_atom_of_its_element": {"Th 6d": 0.46, "Th 5f": 0.35, "Cu 3d": 0.085, "Ge 4s": 0.021, "Ge 4p": 0.19}}, "ground_state": {"method": "r²SCAN", "program": "our DFT code", "energy_above_hull_meV_per_atom": 0, "magnetic_order": "none"}, "notes_on_the_results": {"notes": ["Within 1.5 eV of the Fermi level the density of states, per eV and atom and averaged over about 0.1 eV, is highest (1.14) at the upper end of that range. Within 1.5 eV of the Fermi level it is lowest (0.16) at −0.45 eV.", "The remaining notes are on the crystal's structure and ground state.", "Learned potentials relaxed some other structures of this formula and put them higher, and DFT didn't calculate them, so one may still be lower."]}, "run_times": {"this_property": ["Our DFT code, r²SCAN single point with density of states (5 atoms, 9×9×9 k-mesh, 17×17×17 k-mesh for the density of states): 31 s on 4 vCPUs (AMD EPYC)."]}}